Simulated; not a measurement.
{"formula": "Pd15P2", "space_group": "R-3", "property": "orbital make-up of the electronic states", "method": {"name": "r²SCAN, with Löwdin's projections of the states", "program": "our DFT code", "known_error": "In our tests on 61 crystals, our DFT code and VASP agreed within 0.05 eV on a centre and 1 point on a share nine times in ten, but another choice of orbitals often changes a share by 10 to 60% of itself, and typically moves a centre by 0.1 eV, or by 0.3 for an early metal's d and 0.7 for a metal's p."}, "notes": ["Our DFT code projects the states on free atoms' orbitals, made orthogonal by Löwdin's method, and our own script averages over energy, so counts and shares are approximate.", "A shell's centre is the mean energy of the middle 80% of its filled states, over all its element's atoms, and its marks are the means around their 10% and 90% points. Its count includes its share of the bonds, so a formally empty shell has one too.", "Energies are from the Fermi level, and states are counted down to −12 eV, or −17 for P 3p. A shell may have gaps between its marks, so its centre is a mean and needn't be a level. Weight in a distant band can pull a mark far out, and the centre too.", "Densities of states are of both spins, and are converged to about 5%, except beside narrow peaks and in dips. Those at the Fermi level are averaged over about 0.1 eV, so beside a steep edge they take in its tail.", "The rest of the states lies in shells that aren't named, such as most elements' outer s, or in no orbital, as between the atoms. Most metals' empty p shells aren't projected on, so their neighbours' counts and shares take in part of that weight."], "structure": {"cell": {"a": 7.161, "c": 17.172}, "sites": [["Pd", "3a", 0, 0, 0], ["Pd", "6c", 0, 0, 0.4208], ["Pd", "18f", 0.0219, 0.2583, 0.7043], ["Pd", "18f", 0.0524, 0.7882, 0.1308], ["P", "6c", 0, 0, 0.2154]], "relaxed_in": "r²SCAN", "starting_structure": "a measured one from the Crystallography Open Database"}, "values": {"filled_shells": {"Pd 4d": {"electrons_per_atom": 9.3, "centre_eV": -2.68, "lower_mark_eV": -4.7, "upper_mark_eV": -0.7}, "P 3p": {"electrons_per_atom": 3.1, "centre_eV": -6.0, "lower_mark_eV": -6.8, "upper_mark_eV": -2.3}}, "states_at_the_fermi_level_per_eV_per_atom": 0.35, "mean_states_per_eV_per_atom_in_ranges_from_the_fermi_level": {"−1.5 to 0 eV": 1.49, "−0.3 to 0 eV": 0.48, "0 to 0.3 eV": 0.4, "0 to 1.5 eV": 0.38}, "shares_at_the_fermi_level_percent": {"Pd 4d": 73, "P 3p": 6, "the rest": 21}, "states_at_the_fermi_level_per_eV_per_atom_of_its_element": {"Pd 4d": 0.28, "P 3p": 0.19}}, "ground_state": {"method": "r²SCAN", "program": "our DFT code", "energy_above_hull_meV_per_atom": 3, "magnetic_order": "none"}, "notes_on_the_results": {"notes": ["Within 1.5 eV of the Fermi level the density of states, per eV and atom and averaged over about 0.1 eV, is highest (2.12) at −0.60 eV. Within 1.5 eV of the Fermi level it is lowest (0.34) at +0.05 eV."]}, "run_times": {"this_property": ["Our DFT code, r²SCAN single point with density of states (17 atoms, 6×6×6 k-mesh, 11×11×11 k-mesh for the density of states): 45 s on 16 vCPUs (AMD EPYC)."]}}